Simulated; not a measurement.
{"formula": "YSnF7", "space_group": "P2_1", "property": "orbital make-up of the electronic states", "method": {"name": "r²SCAN, with Löwdin's projections of the states", "program": "our DFT code", "known_error": "In our tests on 61 crystals, our DFT code and VASP agreed within 0.05 eV on a centre and 1 point on a share nine times in ten, but another choice of orbitals often changes a share by 10 to 60% of itself, and typically moves a centre by 0.1 eV, or by 0.3 for an early metal's d and 0.7 for a metal's p."}, "notes": ["Our DFT code projects the states on free atoms' orbitals, made orthogonal by Löwdin's method, and our own script averages over energy, so counts and shares are approximate.", "A shell's centre is the mean energy of the middle 80% of its filled states, over all its element's atoms, and its marks are the means around their 10% and 90% points. Its count includes its share of the bonds, so a formally empty shell has one too.", "What a shell has below the lowest energy that is counted, as in the 2s bands of N, O and F, is left out, so its count can be short.", "Energies are from the valence-band top, and states are counted down to −12 eV, or −17 for Sn 5s. A shell may have gaps between its marks, so its centre is a mean and needn't be a level. Weight in a distant band can pull a mark far out, and the centre too.", "The shares of the highest filled and the lowest empty state are means over any states that are degenerate with them. Those within 0.3 eV can differ, since a flatter band nearby can outweigh that state.", "The rest of the states lies in shells that aren't named, such as most elements' outer s, or in no orbital, as between the atoms. Most metals' empty p shells aren't projected on, so their neighbours' counts and shares take in part of that weight.", "The d shell of Y is wide enough to take in part of the neighbours' states, so its weight in the filled states can be too high.", "These states are calculated without spin–orbit coupling, which would split Sn 5p.", "The remaining notes are on the crystal's structure and ground state.", "A real form can lie above another if it is made at high pressure or temperature. DFT can also misrank two forms, as r²SCAN puts rutile above anatase, and hcp Co above bcc.", "The gap of a halide in r²SCAN is typically 25 to 35% too narrow, by our tests."], "caution": "The crystal's structure or ground state is in some doubt; see the notes after the results.", "structure": {"cell": {"a": 5.962, "b": 5.681, "c": 8.134, "beta": 102.74}, "sites": [["Y", "2a", 0.1563, 0, 0.1884], ["Sn", "2a", 0.3123, -0.0084, 0.7258], ["F", "2a", 0.0553, 0.2149, 0.706], ["F", "2a", 0.0384, 0.2972, 0.0192], ["F", "2a", 0.1074, 0.7143, 0.708], ["F", "2a", 0.2666, 0.9982, 0.4797], ["F", "2a", 0.3691, 0.991, 0.973], ["F", "2a", 0.4546, 0.7439, 0.2591], ["F", "2a", 0.4339, 0.2673, 0.2674]], "relaxed_in": "r²SCAN", "starting_structure": "a measured one from the Crystallography Open Database"}, "values": {"filled_shells": {"Y 4d": {"electrons_per_atom": 0.9, "centre_eV": -2.37, "lower_mark_eV": -3.8, "upper_mark_eV": -1.2}, "Sn 5s": {"electrons_per_atom": 0.5, "centre_eV": -5.79, "lower_mark_eV": -5.9, "upper_mark_eV": -5.7}, "Sn 5p": {"electrons_per_atom": 0.6, "centre_eV": -3.42, "lower_mark_eV": -3.8, "upper_mark_eV": -1.8}, "F 2p": {"electrons_per_atom": 5.6, "centre_eV": -1.65, "lower_mark_eV": -3.7, "upper_mark_eV": -0.5}}, "shares_within_0.3_eV_of_the_valence_band_top_percent": {"F 2p": 99, "Y 4d": 1}, "shares_within_0.3_eV_of_the_conduction_band_bottom_percent": {"Sn 5s": 47, "F 2p": 18, "Y 4d": 3, "the rest": 31}, "shares_of_the_highest_filled_state_percent": {"F 2p": 99}, "shares_of_the_lowest_empty_state_percent": {"Sn 5s": 45, "F 2p": 16, "Y 4d": 1, "the rest": 37}}, "ground_state": {"method": "r²SCAN", "program": "our DFT code", "energy_above_hull_meV_per_atom": 8, "magnetic_order": "none"}, "notes_on_the_results": {"notes": ["The remaining notes are on the crystal's structure and ground state.", "The crystal lies 8 meV per atom above another structure of this formula, one from the Materials Project in space group P2_1/c."]}, "run_times": {"this_property": ["Our DFT code, r²SCAN single point with density of states (18 atoms, 100 k-points, 700-point k-mesh for the density of states): 57 s on 16 vCPUs (AMD EPYC)."]}}